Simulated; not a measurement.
{"material": "amorphous SiO₂/largely crystalline HfO₂ with an oxide layer of Th, at 10.9×10¹⁴ cations/cm²", "family": "thinner and thicker dipole layers between amorphous silica and largely crystalline hafnia", "design": {"dopant": "Th", "codopant": null, "share": 50, "cations": 12}, "added_cations_1e14_per_cm2": {"Th": 10.88}, "method": "Learned potentials made this structure. NEP89 quenched the two films, and PET-MAD relaxed them, and then, with every mass set to 25 u, melted the middle of the stack at 5000 K, held it at 3200 K for 4.5 ps, cooled it to 1400 K in 9 ps and then to 100 K, and relaxed it. r²SCAN at 500 eV (PAW, Γ point, dipole correction) then relaxed it for up to 12 steps, towards 0.12 eV/Å. Atoms tagged 0 stayed where the potentials put them, and those tagged 2 moved as one body. The undoped stacks' and crystalline oxides' values were calculated beforehand in the DFT code, with the same PAW files. A threshold shift is the vacuum step of a blank, which is the same stack with a layer of HfO₂, less this stack's. The blank's layer has as many cations as this one. What HSE06 adds to the blank is taken from a blank with eight. No cell was tested for whether bonds still join the silica to the hafnia.", "check_against_measurements": "At this dose the method failed its check. With La, Al and Y, mean shifts from the blank were 0.37 V off, where predicting no shift gives 0.29, though the three came out in the measured order. From the stack with no layer, which wasn't the check's zero, they were 0.20 V off. The measured values were interpolated or scaled from other doses, and the other elements and quantities are unchecked at this one. No measured shift was compared for Th.", "limits": "There is no silicon channel, gate metal or fixed charge, and the layer was put at the interface by hand. The potentials have no explicit long-range electrostatics. PET-MAD's energies favour large dipoles more than r²SCAN's do, so it probably exaggerates differences between layers. The slab's free faces can set its gap. The melt's height is fixed by an assumed volume for each oxide, which the added thickness mostly repeats.", "note": "This is one small glass. Its step scatters from glass to glass by 0.6 to 1.2 V, depending on the layer, so only the mean of many is a prediction. A state's shares are as the DFT code divides it among the atoms, and another division would give other shares.", "zero_of_the_shifts": "The blank only adds HfO₂ to HfO₂, which should shift nothing, yet its vacuum step lies 0.41 ± 0.05 V from that of the stack with no layer, for an unknown cause. So the zero of these shifts is unsure by about that much, and those from the blank were mostly more negative than the measured ones.", "threshold_shift_of_all_cells_V": {"mean": -0.515, "standard_error": 0.069, "cells": 127, "mean_from_the_stack_with_no_layer": -0.105}, "r2SCAN": {"vacuum_step_hafnia_less_silica_eV": -2.18, "slab_gap_eV": 3.924, "highest_filled_state_shares": {"O": 0.95, "Si": 0.02, "Hf": 0.0, "Th": 0.02}, "lowest_empty_state_shares": {"O": 0.39, "Si": 0.0, "Hf": 0.61, "Th": 0.0}, "threshold_shift_V": 0.895, "largest_force_left_eV_per_angstrom": 0.113, "dopants": {"Th": {"effective_coordination_number": 6.06, "oxygen_bond_angstrom": 2.368, "share_of_its_oxygens_on_Si": 0.47, "share_of_its_oxygens_on_Hf": 0.53}}, "Si_O_Si_bridges": 36, "oxygens_on_one_Si": 24, "O_O_bonds": 0}, "structure_from_the_learned_potentials": {"cell_angstrom": [10.5, 10.5, 32.0], "elements": "O O Si Si Si Si O Si O O O Si O O O O O O O O Si Si Si Si O O O O O O O Si O O O O O O Si O Si O O O Si Si Si Si O O Si Si Si O O O Si O O O O O O Si Si Si O O O O O O Hf O O O Hf O Hf O O Hf Hf O Hf O O O O Hf O Hf Hf O O O O O O O O O O O O O O O O Hf O O Hf Hf O Hf O O O O Hf Hf Hf O Hf Hf Hf Hf O O O O O O Hf O O O O Hf Hf O O Hf Th Th Th O O O Th O O O Th O O O O O O Th Th O Th O O O Th Th O Th O O O O O O O Th", "tags": "010000111110011101010010010000100010011011011011111011111011000100110000112111222221222122211122112221212111111212222112121212211211222112112121111111111111111111111111111111111111", "positions_angstrom": [[1.488, 1.186, 7.255], [3.432, 1.578, 9.899], [5.208, 3.607, 6.599], [2.001, 6.512, 8.82], [0.108, 1.765, 7.95], [2.524, 10.424, 7.029], [2.147, 4.246, 14.196], [3.582, 10.384, 17.334], [5.35, 5.542, 13.107], [0.147, 0.365, 12.951], [8.758, 2.893, 11.753], [10.142, 4.735, 8.25], [2.964, 9.984, 8.548], [9.699, 10.018, 10.619], [4.587, 9.767, 10.673], [7.356, 7.367, 14.39], [0.076, 7.246, 5.456], [8.872, 4.06, 14.234], [6.92, 10.474, 6.468], [6.464, 7.673, 16.761], [5.449, 0.636, 6.802], [6.545, 5.991, 6.741], [4.703, 6.19, 11.762], [3.738, 6.014, 6.464], [5.057, 3.62, 8.216], [6.748, 3.812, 10.157], [7.717, 6.801, 5.985], [5.443, 2.107, 6.122], [2.614, 6.814, 5.632], [1.752, 9.341, 6.098], [2.042, 7.134, 10.278], [5.653, 4.68, 9.279], [9.348, 0.839, 7.44], [1.266, 7.563, 7.824], [5.617, 7.442, 11.272], [9.539, 5.99, 7.429], [3.376, 6.123, 8.049], [3.183, 9.499, 18.692], [2.94, 3.008, 14.904], [9.103, 8.836, 6.571], [5.663, 9.033, 11.634], [0.576, 1.84, 9.488], [10.342, 3.314, 7.469], [9.977, 1.15, 15.401], [8.248, 4.082, 10.784], [9.23, 7.217, 6.385], [1.894, 1.627, 10.463], [0.113, 8.046, 18.187], [4.622, 5.227, 10.439], [2.071, 1.706, 14.475], [8.335, 1.082, 15.479], [4.172, 0.146, 9.427], [1.73, 7.053, 11.87], [7.913, 5.218, 11.938], [9.2, 4.481, 9.551], [7.582, 1.558, 14.136], [0.456, 9.979, 11.633], [7.96, 9.428, 8.665], [1.611, 2.666, 11.652], [7.112, 9.63, 11.209], [6.523, 4.466, 6.173], [3.907, 4.44, 6.036], [3.986, 0.092, 6.282], [8.355, 9.166, 10.244], [1.427, 7.761, 6.207], [8.323, 10.082, 7.238], [3.272, 6.783, 12.384], [0.941, 8.501, 12.218], [5.176, 6.732, 6.274], [1.083, 5.178, 8.86], [6.45, 5.825, 8.392], [5.37, 0.556, 8.421], [7.442, 1.626, 22.417], [0.015, 9.007, 16.843], [7.575, 4.292, 24.722], [9.276, 0.608, 18.99], [8.482, 8.101, 16.156], [2.077, 8.228, 22.087], [7.576, 8.073, 26.101], [0.58, 6.826, 24.52], [4.075, 4.298, 24.732], [5.826, 5.408, 25.005], [4.074, 8.076, 26.107], [0.754, 5.867, 20.774], [5.826, 0.164, 25.014], [0.576, 4.297, 24.731], [9.325, 1.527, 26.494], [2.777, 3.344, 16.569], [2.324, 1.532, 26.501], [4.075, 2.828, 26.125], [5.826, 1.529, 26.491], [0.523, 6.969, 22.392], [9.568, 10.043, 20.653], [2.279, 5.724, 22.883], [2.326, 9.224, 26.538], [2.325, 3.976, 26.544], [4.028, 0.32, 20.904], [0.52, 8.82, 19.617], [9.322, 3.972, 26.543], [0.578, 9.551, 24.721], [4.068, 1.579, 24.538], [4.574, 3.037, 14.764], [2.324, 6.782, 26.485], [6.033, 8.154, 22.369], [7.574, 1.574, 24.536], [9.326, 5.739, 22.857], [6.254, 2.791, 18.872], [2.388, 0.409, 22.915], [0.868, 0.47, 20.845], [7.643, 6.914, 22.394], [5.78, 2.821, 22.514], [4.063, 6.827, 24.521], [2.427, 9.555, 20.594], [0.577, 8.074, 26.106], [5.828, 9.22, 26.533], [2.326, 0.17, 25.019], [7.576, 9.547, 24.715], [3.846, 3.026, 20.712], [1.212, 6.882, 17.866], [4.074, 9.551, 24.721], [0.79, 1.679, 22.509], [0.575, 2.827, 26.126], [4.025, 1.768, 22.388], [9.327, 6.777, 26.473], [2.222, 4.25, 21.111], [9.325, 5.408, 25.005], [2.325, 5.414, 25.01], [5.657, 9.619, 21.11], [9.286, 8.227, 21.84], [5.828, 3.974, 26.544], [7.94, 2.188, 16.639], [3.809, 5.608, 20.865], [5.824, 6.78, 26.472], [0.577, 1.579, 24.539], [7.575, 2.825, 26.122], [4.151, 8.202, 20.684], [9.39, 0.67, 22.653], [9.324, 9.217, 26.531], [5.786, 0.354, 22.858], [8.78, 4.439, 16.245], [9.327, 0.164, 25.014], [5.361, 5.371, 18.61], [7.574, 6.82, 24.517], [4.03, 6.906, 22.339], [5.813, 4.264, 20.69], [7.078, 0.763, 18.321], [5.061, 3.711, 17.09], [7.48, 0.194, 20.883], [5.269, 9.132, 13.19], [1.763, 0.076, 10.951], [5.132, 7.578, 14.769], [9.625, 8.612, 14.439], [2.12, 7.793, 14.878], [7.981, 3.072, 21.181], [1.668, 5.905, 15.859], [6.113, 9.27, 19.16], [0.224, 3.775, 16.029], [9.278, 3.888, 18.166], [0.236, 3.334, 21.592], [0.639, 6.027, 12.467], [2.404, 2.97, 22.726], [6.777, 3.603, 13.561], [9.442, 4.587, 20.24], [9.025, 7.668, 18.232], [1.033, 9.803, 14.95], [1.394, 3.539, 19.276], [6.746, 4.478, 15.746], [3.984, 6.106, 16.357], [4.786, 7.534, 18.248], [9.034, 6.973, 12.848], [2.126, 0.5, 16.895], [0.712, 2.337, 17.623], [5.779, 5.699, 22.807], [4.735, 1.026, 17.488], [9.49, 6.264, 15.91], [7.547, 5.928, 20.689], [8.736, 7.69, 10.766], [7.844, 10.176, 16.203], [4.158, 9.13, 16.424], [0.191, 2.735, 13.319]]}, "structure_after_r2SCAN": {"cell_angstrom": [10.5, 10.5, 32.0], "elements": "O O Si Si Si Si O Si O O O Si O O O O O O O O Si Si Si Si O O O O O O O Si O O O O O O Si O Si O O O Si Si Si Si O O Si Si Si O O O Si O O O O O O Si Si Si O O O O O O Hf O O O Hf O Hf O O Hf Hf O Hf O O O O Hf O Hf Hf O O O O O O O O O O O O O O O O Hf O O Hf Hf O Hf O O O O Hf Hf Hf O Hf Hf Hf Hf O O O O O O Hf O O O O Hf Hf O O Hf Th Th Th O O O Th O O O Th O O O O O O Th Th O Th O O O Th Th O Th O O O O O O O Th", "tags": "010000111110011101010010010000100010011011011011111011111011000100110000112111222221222122211122112221212111111212222112121212211211222112112121111111111111111111111111111111111111", "positions_angstrom": [[1.488, 1.186, 7.255], [3.465, 1.593, 9.883], [5.208, 3.607, 6.599], [2.001, 6.512, 8.82], [0.108, 1.765, 7.95], [2.524, 10.424, 7.029], [2.265, 4.19, 14.035], [3.654, 10.35, 17.19], [5.385, 5.485, 13.045], [0.138, 0.365, 12.871], [8.75, 2.862, 11.66], [10.142, 4.735, 8.25], [2.964, 9.984, 8.548], [9.76, 9.981, 10.535], [4.627, 9.76, 10.658], [7.423, 7.341, 14.307], [0.076, 7.246, 5.456], [8.895, 4.068, 14.054], [6.92, 10.474, 6.468], [6.528, 7.627, 16.656], [5.449, 0.636, 6.802], [6.545, 5.991, 6.741], [4.761, 6.195, 11.73], [3.738, 6.014, 6.464], [5.057, 3.62, 8.216], [6.714, 3.784, 10.169], [7.717, 6.801, 5.985], [5.443, 2.107, 6.122], [2.614, 6.814, 5.632], [1.752, 9.341, 6.098], [2.05, 7.113, 10.287], [5.653, 4.68, 9.279], [9.348, 0.839, 7.44], [1.266, 7.563, 7.824], [5.694, 7.458, 11.311], [9.539, 5.99, 7.429], [3.376, 6.123, 8.049], [3.26, 9.501, 18.562], [3.018, 2.926, 14.732], [9.103, 8.836, 6.571], [5.719, 9.066, 11.63], [0.583, 1.841, 9.483], [10.342, 3.314, 7.469], [10.051, 1.089, 15.357], [8.236, 4.069, 10.728], [9.23, 7.217, 6.385], [1.923, 1.653, 10.428], [0.247, 7.964, 18.037], [4.618, 5.267, 10.402], [2.131, 1.636, 14.33], [8.407, 1.019, 15.345], [4.172, 0.146, 9.427], [1.797, 7.074, 11.888], [7.926, 5.219, 11.853], [9.167, 4.483, 9.506], [7.728, 1.49, 13.971], [0.491, 9.985, 11.565], [7.96, 9.428, 8.665], [1.649, 2.711, 11.595], [7.179, 9.638, 11.209], [6.523, 4.466, 6.173], [3.907, 4.44, 6.036], [3.986, 0.092, 6.282], [8.391, 9.144, 10.217], [1.427, 7.761, 6.207], [8.323, 10.082, 7.238], [3.355, 6.827, 12.358], [1.011, 8.529, 12.185], [5.176, 6.732, 6.274], [1.083, 5.178, 8.86], [6.45, 5.825, 8.392], [5.37, 0.556, 8.421], [7.583, 1.637, 22.158], [0.096, 8.96, 16.737], [7.704, 4.303, 24.475], [9.396, 0.585, 18.734], [8.547, 8.05, 16.06], [2.209, 8.227, 21.929], [7.705, 8.084, 25.854], [0.71, 6.837, 24.273], [4.205, 4.309, 24.485], [5.956, 5.42, 24.758], [4.203, 8.087, 25.86], [0.893, 5.898, 20.545], [5.955, 0.176, 24.767], [0.705, 4.308, 24.484], [9.455, 1.538, 26.247], [2.841, 3.284, 16.388], [2.454, 1.543, 26.254], [4.205, 2.839, 25.878], [5.955, 1.54, 26.244], [0.636, 6.992, 22.148], [9.696, 10.051, 20.384], [2.398, 5.711, 22.658], [2.455, 9.235, 26.291], [2.455, 3.988, 26.297], [4.186, 0.337, 20.678], [0.635, 8.77, 19.461], [9.451, 3.983, 26.296], [0.708, 9.562, 24.474], [4.197, 1.59, 24.291], [4.651, 2.927, 14.584], [2.453, 6.793, 26.238], [6.193, 8.149, 22.155], [7.703, 1.585, 24.289], [9.464, 5.745, 22.634], [6.299, 2.814, 18.666], [2.509, 0.39, 22.644], [0.98, 0.51, 20.581], [7.788, 6.91, 22.145], [5.908, 2.811, 22.267], [4.193, 6.838, 24.274], [2.549, 9.596, 20.465], [0.707, 8.085, 25.859], [5.957, 9.231, 26.286], [2.455, 0.181, 24.772], [7.705, 9.558, 24.468], [3.955, 3.034, 20.48], [1.358, 6.829, 17.688], [4.203, 9.562, 24.474], [0.9, 1.694, 22.259], [0.705, 2.838, 25.879], [4.158, 1.782, 22.14], [9.456, 6.788, 26.226], [2.329, 4.247, 20.877], [9.455, 5.419, 24.758], [2.454, 5.425, 24.763], [5.792, 9.612, 20.912], [9.396, 8.222, 21.611], [5.958, 3.985, 26.297], [7.96, 2.157, 16.456], [3.913, 5.621, 20.623], [5.953, 6.791, 26.225], [0.707, 1.59, 24.292], [7.705, 2.836, 25.875], [4.258, 8.225, 20.525], [9.514, 0.676, 22.427], [9.454, 9.228, 26.284], [5.928, 0.356, 22.637], [8.837, 4.412, 16.049], [9.456, 0.175, 24.767], [5.462, 5.362, 18.433], [7.703, 6.832, 24.27], [4.135, 6.889, 22.107], [5.931, 4.272, 20.454], [7.11, 0.777, 18.14], [5.11, 3.74, 16.892], [7.599, 0.204, 20.645], [5.327, 9.22, 13.177], [1.809, 0.102, 10.926], [5.203, 7.54, 14.653], [9.669, 8.599, 14.354], [2.186, 7.765, 14.716], [8.102, 3.077, 20.912], [1.718, 5.845, 15.623], [6.213, 9.242, 18.976], [0.269, 3.705, 15.773], [9.383, 3.847, 17.945], [0.344, 3.382, 21.439], [0.738, 6.053, 12.552], [2.526, 2.953, 22.494], [6.81, 3.512, 13.391], [9.605, 4.59, 19.991], [9.177, 7.504, 18.1], [1.097, 9.748, 14.814], [1.426, 3.541, 19.109], [6.801, 4.451, 15.572], [4.053, 6.048, 16.19], [4.838, 7.51, 18.116], [9.07, 6.95, 12.806], [2.203, 0.462, 16.747], [0.762, 2.266, 17.405], [5.893, 5.687, 22.571], [4.816, 0.98, 17.335], [9.59, 6.222, 15.706], [7.691, 5.889, 20.465], [8.768, 7.663, 10.706], [7.901, 10.127, 16.084], [4.213, 9.087, 16.292], [0.207, 2.711, 13.246]]}, "run_times": ["melt and quench of 2 cells with the learned potential PET-MAD, 64 runs (180 atoms): 2,198 to 5,347 s each on 4 vCPUs (AMD EPYC, Intel Xeon).", "r²SCAN relaxation, 127 runs (180 atoms): 214 to 1,680 s each on 16 vCPUs (AMD EPYC, Intel Xeon).", "HSE06 single point, 4 runs (180 atoms): 546 to 1,137 s each on 16 vCPUs (AMD EPYC, Intel Xeon)."]}